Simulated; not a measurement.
{"fragment": "CH3N", "formula": "CH3N", "face": "Al₃Sc(111)", "about": "Part of a network of reactions for the thermal atomic layer deposition of Al3Sc on itself. The slab was cut from the crystal at rev-vdW-DF2's lattice (a = 4.094 Å), and is 7.3 Å thick, with its lowest 50% of atoms held and Al and Sc outermost. In rev-vdW-DF2 it had the lowest surface energy of 9 endings of 5 low-index faces that aren't polar, each in its smallest cell, at chemical potentials midway between those of the film's equilibria with its two neighbouring solids. In rev-vdW-DF2's tests of this slab with Cl, CO and an adatom, a finer k-mesh than the energies' moved an energy of adsorption by up to 0.03 eV (2.3%), a wider cell (where the site was the same) by 0.04 eV (2.8%), and more held layers by 0.11 eV (7.6%), where the percentages are of those energies' mean size.", "method": "Plane-wave PAW DFT. rev-vdW-DF2 made the structures and vibrations, from starts that learned potentials proposed, and r²SCAN+rVV10, optB88-vdW and RPBE are single points on those structures. optB88-vdW is close kin to rev-vdW-DF2, so their agreement shows little, and RPBE has no dispersion, so it binds large fragments too weakly. A star marks what is adsorbed. Each fragment is alone in its cell on a clean face, where a film that grows is crowded and rough. Energies are electronic, with no zero-point energy unless they say so. The slab is Al48Sc16, with its lowest 32 atoms held, in a cell of 1.16 nm² by 22.5 Å, with a dipole correction. Its k-mesh is 2×2 shifted for structures and 3×3 shifted for energies, which are extrapolated from a Gaussian smearing of 0.2 eV. Each energy had a search for lower electronic states. rev-vdW-DF2's also tested for a magnet, and the other methods have spin only where it found one. Free molecules and solids were relaxed in rev-vdW-DF2 too, in cells and meshes of their own, and each method has one cutoff for them and the slab. Atoms count as bonded within 1.22 times the sum of their covalent radii plus 0.1 Å, and hollows of different stacking aren't told apart. Wavenumbers are with the slab held still, so by the reduced mass the stretch of a bond to one of its atoms is too low, by up to about half where that atom is much the lighter.", "search": "The learned potential PET-MAD relaxed 40 starts, which were made by docking it at random sites. It then tried 16 changes to the lowest. Another learned potential relaxed 96 more starts. DFT relaxed 5 of the proposed structures.", "known_errors": ["Against 9 binding energies of H, O and small molecules on Ru, Rh and Ir, derived from measurements, the mean absolute error was 0.33 eV (29% of the mean size) in rev-vdW-DF2, 0.49 (43%) in r²SCAN+rVV10, 0.33 (29%) in optB88-vdW and 0.29 (25%) in RPBE. In rev-vdW-DF2, all of them were too strong. RPBE's error is mostly that of NH₃ and two alkanes, which it binds too weakly or not at all. In rev-vdW-DF2, 7 differences between them of over 0.2 eV (0.61 on average) were 25% off, and 100% had the right sign. So rev-vdW-DF2 missed our pass mark (0.2 eV and 25%, with differences under 50% off and 85% right in sign). Trends between faces are barely tested. No measured case had a halogen, a precursor or a large ligand, or was on Mo or a compound.", "A random 75 early fragments were searched again, about three times as hard and from another seed. In rev-vdW-DF2 that found a state over 0.1 eV lower (3% of a mean formation energy) in 6 of them, by at most 0.8 eV. The larger ones among them had had about 50 to 65 starts on PET-MAD, where later ones have 112."], "first_starts_that_became_something_else_on_PET-MAD": {"CH2N* + H*": 2, "CN* + 3 H*": 1}, "formation_energy_eV": {"reaction": "CH4(g) + NH3(g) → CH3N* + 2 H2(g)", "rev-vdW-DF2": -0.31, "r²SCAN+rVV10": -0.22, "optB88-vdW": -0.43, "RPBE": 0.54, "range": "0.97 eV, 259% of their mean size (0.21 eV without RPBE)", "signs": "differ, but only by RPBE's"}, "in_rev-vdW-DF2": {"bonded": "C to 1 Sc; H to 1 Sc; N to 2 Al and 1 Sc", "bonds_to_the_slab_Å": {"C1–Sc(s)": [2.63], "H4–Sc(s)": [2.26], "N5–Al(s)": [1.91, 1.91], "N5–Sc(s)": [2.13]}, "own_bonds_Å": {"C1–H2": 1.1, "C1–H3": 1.1, "C1–H4": 1.14, "C1–N5": 1.46}, "bader_charge_e": -1.55, "bader_charges_e": {"C1": 0.31, "H2": 0.02, "H3": 0.02, "H4": -0.07, "N5": -1.83}, "work_function_eV": {"clean": 4.43, "with_it": 4.13}, "d_band_centre_of_the_bonded_atoms_when_clean_eV": 1.95, "largest_move_of_a_slab_atom_Å": 0.11, "wavenumbers_cm-1": "163 166 213 335 390 467 1034 1085 1116 1376 1417 1485 2580 2934 2984", "poses_and_their_eV_above_it_on_the_structures_mesh": [["C to 1 Sc; H to 1 Sc; N to 2 Al and 1 Sc", 0.0], ["C to 1 Sc; H to 1 Sc; N to 2 Al and 1 Sc", 0.02], ["N to 2 Al and 1 Sc", 0.05]], "structure_Å": "C1 0.00 0.00 2.28; H2 0.27 0.88 2.88; H3 -0.63 -0.67 2.88; H4 0.98 -0.56 2.15; N5 -0.62 0.36 1.01; Sc(s) 0.95 -0.55 -0.11; Al(s) -1.99 -0.57 0.05; Al(s) -0.51 2.01 0.05"}, "run_times": ["a search for a fragment's poses with the learned potential PET-MAD (69 atoms): 235 s on 16 vCPUs (AMD EPYC).", "relaxations with a learned potential, and not DFT (69 atoms): 8 s on one shared H100.", "rev-vdW-DF2 relaxation of a slab, 6 runs (64 to 69 atoms): 17 to 100 s each on 16 vCPUs (AMD EPYC).", "rev-vdW-DF2 single point on a slab, with a search for lower electronic states, 4 runs (64 to 69 atoms): 12 to 215 s each on 16 vCPUs (AMD EPYC).", "r²SCAN+rVV10 single point on a slab, with a search for lower electronic states, 2 runs (64 to 69 atoms): 69 to 94 s each on 16 vCPUs (AMD EPYC, Intel Xeon).", "optB88-vdW single point on a slab, with a search for lower electronic states, 2 runs (64 to 69 atoms): 28 to 29 s each on 16 vCPUs (AMD EPYC).", "RPBE single point on a slab, with a search for lower electronic states, 2 runs (64 to 69 atoms): 25 to 40 s each on 16 vCPUs (AMD EPYC).", "rev-vdW-DF2 force constants of an adsorbate by finite differences in the DFT code (69 atoms): 352 s on 16 vCPUs (AMD EPYC)."]}